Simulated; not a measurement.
{"formula": "CaAg2SiS4", "space_group": "I222", "property": "piezoelectric response", "method": {"name": "r²SCAN, from the Berry phases and stresses of strained cells, the Born charges and the vibrations at Γ, at 0 K", "program": "dft", "known_error": "In our tests of r²SCAN on three crystals like wurtzite, d₃₃ was 2 to 20% from the measured one, and a soft crystal's coefficients, or those whose electrons' and atoms' parts largely cancel, can be much further off."}, "notes": ["The coefficients are the independent ones of one domain, in Voigt's notation, with x along a and y in the plane of a and b. e is for a held strain, and d for a free crystal. Both change sign in the inverted crystal.", "The remaining notes are on the crystal's structure and ground state.", "r²SCAN puts Cu's and Ag's filled d levels too high, so such a compound's gap is typically 0.6 to 1.1 eV too narrow, and can close."], "values": {"largest_longitudinal_e_C_per_m2": 0.6, "largest_longitudinal_d_pC_per_N": 22.0, "largest_shear_d_pC_per_N": 45.8, "size_of_hydrostatic_d_pC_per_N": 0.0, "largest_longitudinal_g_mV_m_per_N": 152, "largest_thickness_coupling_k2_percent": 3.9, "largest_shear_thickness_coupling_k2_percent": 15.7, "largest_clamped_film_e31f_C_per_m2": 0.8, "largest_harvesting_figure_GPa": 4.6, "e_C_per_m2": {"e14": 0.61, "e25": 0.31, "e36": 0.63}, "d_pC_per_N": {"d14": 45.8, "d25": 27.5, "d36": 41.2}, "elastic_constants_GPa": {"C11": 104, "C12": 37.8, "C13": 50.3, "C22": 72.1, "C23": 32.0, "C33": 51.3, "C44": 13.4, "C55": 11.2, "C66": 15.3}}, "structure": {"cell": {"a": 6.815, "b": 7.096, "c": 7.027}, "sites": [["Ag", "4g", 0, 0.2876, 0], ["Ca", "2b", 0.5, 0, 0], ["Si", "2c", 0, 0, 0.5], ["S", "8k", 0.1801, 0.1734, 0.3242]], "relaxed_in": "r²SCAN", "starting_structure": "a calculated one, made by putting other elements into a structure from the Materials Project or the Crystallography Open Database and relaxing it with the learned potential PET-OMat"}, "ground_state": {"method": "r²SCAN", "program": "dft", "energy_above_hull_meV_per_atom": 32, "magnetic_order": "none"}, "notes_on_the_results": {"notes": ["The longitudinal e is largest in size along (x, y, z) = (0.58, 0.58, 0.58), at +0.60 C/m². Of that, +0.32 comes from the electrons with the atoms held, and +0.28 from the atoms' shifts, to which the vibration at 90 cm⁻¹ (41% Ag, 28% Ca and 25% S, by kinetic energy) gives +0.18.", "A plate's most nearly longitudinal thickness vibration has a coupling k² of up to 3.9%, with the plate's normal along (x, y, z) = (0.51, 0.62, 0.60). Along it, the static permittivity with the cell held is 14.2, and the stiffness against stretching is 67 GPa. A shear thickness vibration's k² is up to 15.7%, with the normal along (x, y, z) = (0.72, 0.00, 0.70). Its motion is along (x, y, z) = (0.00, 1.00, 0.00), with an e of 0.62 C/m² in size and a stiffness at zero field of 14.4 GPa. The static permittivity along that normal is 16.3.", "In a film that its substrate holds in the plane, the transverse coefficient e₃₁,f, which is the charge on its faces for a stretch in the plane, is up to 0.80 C/m² in size, with the film's normal along (x, y, z) = (0.51, 0.51, 0.70). With that normal, e₃₁,f is −0.80 C/m² for a stretch along (x, y, z) = (−0.59, 0.80, −0.15), against −0.46 for one across that. Of the −0.80, −0.38 comes from the electrons with the atoms held, and −0.42 from the atoms' shifts, to which the vibration at 90 cm⁻¹ (41% Ag, 28% Ca and 25% S, by kinetic energy) gives −0.39. The harvesting figure e₃₁,f²/ε is up to 4.6 GPa, with the normal along (x, y, z) = (0.50, 0.57, 0.65), where the film's relative permittivity is 15.4.", "In size, the largest longitudinal d is 22.0 pC/N, along (x, y, z) = (0.58, 0.58, 0.58). The largest voltage coefficient g of a plate with electrodes on its faces, which is d over the free crystal's permittivity, both along its normal, is 152 mV m/N, along (x, y, z) = (0.56, 0.64, 0.52). The largest shear coefficient of any cut is 45.8 pC/N in size, with the field along a, and the shear in the plane normal to the field. The crystal isn't polar, so an equal pressure on all sides gives no polarisation."]}, "run_times": {"this_property": ["r²SCAN DFPT Γ-point phonons, permittivity and Born charges with their ground state (8 atoms, 5×5×5 k-mesh, further k-points of its own for the field's response): 46 s on 16 vCPUs (Intel Xeon).", "r²SCAN single point with Berry-phase polarisation, 7 runs (8 atoms, 6×6×6 k-mesh): 20 to 27 s each on 4 vCPUs (Intel Xeon), summing to 3.0 min.", "Together these used 24 vCPU-minutes."]}}